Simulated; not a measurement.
{"subject": "GaAs with C on 3.7% of the As sites (8.1×10²⁰ cm⁻³)", "series": ["Dopants on 3.7% of the As sites of GaAs (8.1×10²⁰ cm⁻³)", "C on As in GaAs"], "host": {"name": "GaAs", "space_group": "F-43m", "conventional_vectors_ang": {"a": [5.668, 0.0, 0.0], "b": [0.0, 5.668, 0.0], "c": [0.0, 0.0, 5.668]}, "about": "Its lattice was relaxed beforehand in our DFT code, with r²SCAN.", "conduction_edge_at": "Γ", "valence_edge_at": "Γ"}, "cell": {"about": "One neutral dopant in a periodic cell with the undoped lattice, so the dopants form an ordered array, all of them substitutional, with no pairs, clusters or compensating defects. It doesn't show whether so much can be dissolved, or how much of it would be active in a real sample. In particular, one neutral dopant can't form a negative DX centre by taking another's electron.", "formula": "Ga27As26C", "nearest_dopants_apart_ang": 12.0, "vectors_ang": [[0.0, 8.502, 8.502], [8.502, 0.0, 8.502], [8.502, 8.502, 0.0]]}, "structure": {"method": "r²SCAN in VASP 6.6.1 (our patched build), on a k-mesh of 3×3×3, through Γ, with our own optimiser. PBEsol first relaxed 6 starts with no symmetry in a cell of 64 atoms: the dopant on its site, with its neighbours moved out or in, with a bond broken in either of two ways, and shaken. r²SCAN then relaxed the lowest few there, each with the symmetry that it nearly had, and the best once more with no symmetry and a bond stretched. The lowest, and up to three others that might be lower at this concentration, were then relaxed in this cell. A form with less symmetry is taken only if it's lower by about 0.03 eV. In r²SCAN, a dopant whose valence differs from the replaced atom's began with a moment, and unless one is given lost it, or was lower without it. A hybrid's own relaxation, which wasn't run, might trap a carrier that this leaves free.", "site": "As site, beside 4 Ga", "point_group": "-43m", "keeps_the_site's_symmetry": true, "dopant's_move_ang": 0.0, "bonds_ang": ["Ga 2.068", "Ga 2.068", "Ga 2.068", "Ga 2.068"], "the_replaced_atom's_bonds_ang": ["Ga 2.454", "Ga 2.454", "Ga 2.454", "Ga 2.454"], "atoms_near_the_dopant_ang": ["C 0.000 0.000 0.000", "Ga 1.194 1.194 -1.194", "Ga -1.194 -1.194 -1.194", "Ga 1.194 -1.194 1.194", "Ga -1.194 1.194 1.194", "As 2.785 2.785 -0.020", "As -2.785 -2.785 -0.020", "As 2.785 -0.020 2.785", "As 0.020 -2.785 2.785", "As -2.785 -0.020 -2.785", "As 0.020 2.785 -2.785", "As -0.020 2.785 2.785", "As -2.785 0.020 2.785", "As -2.785 2.785 0.020", "As -0.020 -2.785 -2.785", "As 2.785 0.020 -2.785", "As 2.785 -2.785 0.020"]}, "lattice_strain": {"method": "r²SCAN in VASP 6.6.1 (our patched build): the doped cell's stress, less the undoped cell's and corrected for the plane waves' cutoff and the forces left on its atoms, over the host's stiffness. This is the strain that would free the cell, to first order, averaged over the dopant's orientations. It includes the free carriers' own effect. The bands below are at the undoped lattice, and the gap's further change is the undoped host's under this strain, in r²SCAN.", "known_error": "Against measured lattices, for 17 dopants in Si, Ge, diamond, GaAs, GaSb and two oxides, the median error in the strain over the dopants' density was 0.25 Å³, or 9%, with every sign right, which passed our check. In those oxides, Nb's in SrTiO₃ was 1% too large, and Sn's in In₂O₃ 37% too small. It has no layered host.", "mean_linear_strain_percent": -0.72, "linear_strain_over_the_dopants'_density_ang3": -8.85, "gap's_further_change_eV": 0.173}, "bands": {"method": "Each method is a self-consistent run in VASP 6.6.1 (our patched build) on the structure above, with a Gaussian smearing of 0.08 eV and no spin–orbit coupling. Our own script unfolds its orbitals by projecting them on the host's Bloch states. A doped cell's band edge is where most of the weight of the host's edge state has gone, so the dopant's own states may lie in the gap beyond it. Where the dopant splits degenerate states, an edge or valley is the mean of those that fold onto one k-point of the cell. Changes are from the same cell with no dopant, and an edge's own shift is against the mean potential at the cores of the host's atoms beyond the dopant's neighbours. A share on an atom is that of the weight within all the atoms' spheres. Carriers count as free where over half of their orbital (or 35%, if that gives a whole number of them) lies on the host's few states nearest the edge, or nearly all on its nearest dozen, and the edge itself holds some. Two filled orbitals that share one such state evenly count as one. The plane waves reach 430 eV, with the PAW files As_GW, C_GW and Ga_d_GW. The undoped host's Fermi surface for that many carriers comes from fine k-meshes of its primitive cell, in the same method, at 0 K, and gives the rigid bands' values. The unfolded band's shift and slope at 4 pairs of k-points then give the values with the dopant, and those with the same carriers in a uniform background in its place. Those points lie away from the array's Bragg planes, on HSE06's surface for the nearest of 0.5, 1, 2 or 3 carriers in the cell. An ordered array also slows an orbital just by mixing in the host's states that it folds nearby, as a random alloy wouldn't. So the slope is divided by that which the same mixture of up to 14 of the nearest would have in the rigid bands. The Fermi level and the edges keep the array's repulsion between those states, except among nearly level ones, whose mean is taken. The optical mass is ne²/ε₀ωp², with ωp unscreened, so a measured plasma edge lies lower by about √ε∞. It has no enhancement by phonons. None of these functionals has the carriers' dynamical screening, which narrows a real doped crystal's gap, and only the hybrid has part of their exchange. The absorption edge is the lowest vertical transition that the carriers don't block, whether or not it's allowed, with no excitons or band tails. The band that holds no carriers is taken to shift as its edge does. The array folds host states near the valence edge onto each other, and the dopant's self-consistent potential mixes them. The scattering potential is the root-mean-square matrix element between those that first become nearly level, about 0.34 eV from the edge and 0.64 Å⁻¹ apart, times the cell's volume. Where a second band is nearly level at the same wavevector, the mean includes the element with it too, which may be zero by symmetry. In the Born approximation the rate of scattering between them goes as its square. It isn't a mobility, and says nothing of scattering between other states. It's left out where the dopant mixes them strongly with further levels.", "known_error": "The masses missed our check against measured plasma energies: for 10 pairs of host and dopant, HSE06's median error was 32%, and the meta-GGAs' 19 to 34%. In HSE06, Mo in In₂O₃ got no mass, and counts as a miss. P in Ge was within 1%, Sn in In₂O₃ about 10% too light, C in GaAs 45% too heavy, and Nb in SrTiO₃ 65% too light. Two labs' masses for Al in ZnO themselves differ by a factor of 1.8. The rise of the absorption edge, or of the Fermi level over the valence edge, missed our check: for 10 donors in oxides and GaN, HSE06's was always above the measured one, by a median of 0.24 eV, or 82%, and the meta-GGAs' by 0.23 to 0.29 eV. It had the right order in 39 of the 41 pairs of one lab's samples that differ by over 0.05 eV. The gap's narrowing by carriers missed our check: for Si in β-Ga₂O₃ and Zn in GaAs, HSE06 gave only about 12% of that inferred from measurements, and the meta-GGAs about 5%. In our tests on F in ZnO and Al in Si, a cutoff of 620 eV with finer grids moved the meta-GGAs' change of gap, Fermi level and mass by at most 1%. For Al in 54 atoms of Si, a finer k-mesh moved HSE06's by 3%, 1% and under 1%. The array's shape matters. For 147 dopants in two shapes of cell, scaled to one concentration, r²SCAN's change of gap differed by a median of 0.012 eV (28% of it), and for one in ten by over 0.04 eV, or more than its own size. Between two shapes of cell, for 120 donors and acceptors in r²SCAN, the dopant's effect on the Fermi level differed by a median of 0.006 eV (2% of its depth), and for one in ten by over 0.04 eV (9%). Its effect on the mass differed by under 4% of the mass for nine in ten. ", "HSE06, a screened hybrid": {"k_mesh": "2×2×2, through Γ", "spin": "It was run without spin.", "outcome": "Each dopant gives 1 free hole to the host's valence band, or 8.1×10²⁰ cm⁻³.", "undoped_gap_eV": 1.318, "gap_change_eV": -0.254, "conduction_edge": {"shift_eV": -0.189, "weight_kept_percent": 81, "on_the_dopant_percent": 5.4, "split_between": [{"shift_eV": -0.189, "weight_percent": 81}, {"shift_eV": 0.444, "weight_percent": 16}]}, "valence_edge": {"shift_eV": 0.064, "weight_kept_percent": 98, "on_the_dopant_percent": 1.8}, "next_valleys": [{"band": "conduction", "at": "L", "from_the_edge_when_undoped_eV": 0.405, "change_eV": 0.169}], "free_holes": {"with_the_dopant": {"fermi_level_below_the_valence_edge_eV": 0.25, "fermi_level_below_the_conduction_edge_eV": 1.314, "optical_mass_in_electron_masses": 0.409, "unscreened_plasma_energy_eV": 1.66}, "undoped_in_a_uniform_background": {"gap_change_eV": -0.024, "fermi_level_below_the_valence_edge_eV": 0.264, "absorption_edge's_rise_eV": 0.442, "optical_mass_in_electron_masses": 0.399, "unscreened_plasma_energy_eV": 1.68}, "undoped_with_rigid_bands": {"fermi_level_below_the_valence_edge_eV": 0.255, "absorption_edge's_rise_eV": 0.458, "optical_mass_in_electron_masses": 0.402, "unscreened_plasma_energy_eV": 1.67, "states_at_the_fermi_level_per_eV_cm3": 5e+21}}, "band_at_the_fermi_surface": {"slope_over_the_undoped_band's": 0.98, "at_each_pair_of_k_points": [0.99, 0.98, 0.98, 0.98], "with_only_the_seven_nearest_put_down_to_the_array": 0.98, "with_the_array's_own_slowing": 0.97, "weight_kept_percent": 97, "on_the_dopant_percent": 1.7, "mostly_in_its_shell": "p", "on_the_replaced_atom_when_undoped_percent": 2.7}, "scattering_potential_for_holes_eV_ang3": 13.0}, "r²SCAN, a meta-GGA": {"k_mesh": "6×6×6, through Γ", "spin": "It was run without spin.", "outcome": "Each dopant gives 1 free hole to the host's valence band, or 8.1×10²⁰ cm⁻³.", "gap_change_eV": -0.231, "conduction_edge": {"shift_eV": -0.202, "weight_kept_percent": 79, "on_the_dopant_percent": 5.7, "split_between": [{"shift_eV": -0.202, "weight_percent": 79}, {"shift_eV": 0.426, "weight_percent": 19}]}, "valence_edge": {"shift_eV": 0.029, "weight_kept_percent": 98, "on_the_dopant_percent": 1.9}, "next_valleys": [{"band": "conduction", "at": "L", "from_the_edge_when_undoped_eV": 0.41, "change_eV": 0.171}], "free_holes": {"with_the_dopant": {"fermi_level_below_the_valence_edge_eV": 0.236, "fermi_level_below_the_conduction_edge_eV": 0.931, "optical_mass_in_electron_masses": 0.42, "unscreened_plasma_energy_eV": 1.63}, "undoped_in_a_uniform_background": {"gap_change_eV": 0.007, "fermi_level_below_the_valence_edge_eV": 0.251, "absorption_edge's_rise_eV": 0.463, "optical_mass_in_electron_masses": 0.409, "unscreened_plasma_energy_eV": 1.66}, "undoped_with_rigid_bands": {"fermi_level_below_the_valence_edge_eV": 0.251, "absorption_edge's_rise_eV": 0.456, "optical_mass_in_electron_masses": 0.407, "unscreened_plasma_energy_eV": 1.66, "states_at_the_fermi_level_per_eV_cm3": 5.1e+21}, "rigid_bands'_change_with_spin_orbit_coupling": {"fermi_level's_depth_eV": 0.097, "optical_mass_percent": 24}}, "band_at_the_fermi_surface": {"slope_over_the_undoped_band's": 0.97, "at_each_pair_of_k_points": [0.96, 0.97, 0.97, 0.97], "with_only_the_seven_nearest_put_down_to_the_array": 0.96, "with_the_array's_own_slowing": 0.96, "weight_kept_percent": 97, "on_the_dopant_percent": 1.8, "mostly_in_its_shell": "p", "on_the_replaced_atom_when_undoped_percent": 2.7}, "scattering_potential_for_holes_eV_ang3": 12.0}, "TASK, a meta-GGA made for band gaps": {"k_mesh": "6×6×6, through Γ", "spin": "It was run without spin.", "outcome": "Each dopant gives 1 free hole to the host's valence band, or 8.1×10²⁰ cm⁻³.", "gap_change_eV": -0.305, "conduction_edge": {"shift_eV": -0.269, "weight_kept_percent": 70, "on_the_dopant_percent": 6.7, "split_between": [{"shift_eV": -0.269, "weight_percent": 70}, {"shift_eV": 0.352, "weight_percent": 27}]}, "valence_edge": {"shift_eV": 0.036, "weight_kept_percent": 98, "on_the_dopant_percent": 1.9}, "next_valleys": [{"band": "conduction", "at": "L", "from_the_edge_when_undoped_eV": 0.337, "change_eV": 0.222}], "free_holes": {"with_the_dopant": {"fermi_level_below_the_valence_edge_eV": 0.248, "fermi_level_below_the_conduction_edge_eV": 1.485, "optical_mass_in_electron_masses": 0.411, "unscreened_plasma_energy_eV": 1.65}, "undoped_in_a_uniform_background": {"gap_change_eV": 0.009, "fermi_level_below_the_valence_edge_eV": 0.263, "absorption_edge's_rise_eV": 0.465, "optical_mass_in_electron_masses": 0.401, "unscreened_plasma_energy_eV": 1.67}, "undoped_with_rigid_bands": {"fermi_level_below_the_valence_edge_eV": 0.263, "absorption_edge's_rise_eV": 0.456, "optical_mass_in_electron_masses": 0.399, "unscreened_plasma_energy_eV": 1.68, "states_at_the_fermi_level_per_eV_cm3": 4.9e+21}}, "band_at_the_fermi_surface": {"slope_over_the_undoped_band's": 0.97, "at_each_pair_of_k_points": [0.96, 0.97, 0.97, 0.97], "with_only_the_seven_nearest_put_down_to_the_array": 0.96, "with_the_array's_own_slowing": 0.96, "weight_kept_percent": 97, "on_the_dopant_percent": 1.8, "mostly_in_its_shell": "p", "on_the_replaced_atom_when_undoped_percent": 2.7}, "scattering_potential_for_holes_eV_ang3": 11.0}, "LAK, a meta-GGA made for gaps and bonding": {"k_mesh": "6×6×6, through Γ", "spin": "It was run without spin.", "outcome": "Each dopant gives 1 free hole to the host's valence band, or 8.1×10²⁰ cm⁻³.", "gap_change_eV": -0.295, "conduction_edge": {"shift_eV": -0.257, "weight_kept_percent": 69, "on_the_dopant_percent": 6.5, "split_between": [{"shift_eV": -0.257, "weight_percent": 69}, {"shift_eV": 0.31, "weight_percent": 28}]}, "valence_edge": {"shift_eV": 0.039, "weight_kept_percent": 98, "on_the_dopant_percent": 1.9}, "next_valleys": [{"band": "conduction", "at": "L", "from_the_edge_when_undoped_eV": 0.272, "change_eV": 0.221}], "free_holes": {"with_the_dopant": {"fermi_level_below_the_valence_edge_eV": 0.232, "fermi_level_below_the_conduction_edge_eV": 1.35, "optical_mass_in_electron_masses": 0.438, "unscreened_plasma_energy_eV": 1.6}, "undoped_in_a_uniform_background": {"gap_change_eV": 0.0, "fermi_level_below_the_valence_edge_eV": 0.246, "absorption_edge's_rise_eV": 0.436, "optical_mass_in_electron_masses": 0.427, "unscreened_plasma_energy_eV": 1.62}, "undoped_with_rigid_bands": {"fermi_level_below_the_valence_edge_eV": 0.247, "absorption_edge's_rise_eV": 0.437, "optical_mass_in_electron_masses": 0.425, "unscreened_plasma_energy_eV": 1.62, "states_at_the_fermi_level_per_eV_cm3": 5.2e+21}}, "band_at_the_fermi_surface": {"slope_over_the_undoped_band's": 0.97, "at_each_pair_of_k_points": [0.96, 0.97, 0.97, 0.97], "with_only_the_seven_nearest_put_down_to_the_array": 0.96, "with_the_array's_own_slowing": 0.96, "weight_kept_percent": 97, "on_the_dopant_percent": 1.8, "mostly_in_its_shell": "p", "on_the_replaced_atom_when_undoped_percent": 2.6}, "scattering_potential_for_holes_eV_ang3": 11.0}}, "run_times": ["PBEsol relaxation of a doped cell in VASP, 6 runs (64 atoms): 252 to 683 s each on 8 vCPUs (AMD EPYC).", "r²SCAN relaxation of a doped cell in VASP, 3 runs (64 atoms): 1,280 to 4,492 s each on 32 vCPUs (AMD EPYC, Intel Xeon).", "r²SCAN relaxation of a doped cell in VASP (54 atoms): 1,335 s on 16 vCPUs (AMD EPYC).", "r²SCAN bands of the doped cell in VASP (54 atoms): 1,632 s on 32 vCPUs (AMD EPYC).", "r²SCAN stress of the doped cell in VASP (54 atoms): 1,944 s on 32 vCPUs (AMD EPYC).", "r²SCAN stress of the undoped cell in VASP (54 atoms): 2,200 s on 32 vCPUs (AMD EPYC).", "r²SCAN bands of the undoped cell in VASP (54 atoms): 1,395 s on 32 vCPUs (AMD EPYC).", "r²SCAN bands of the undoped cell with carriers in a uniform background in VASP (54 atoms): 1,254 s on 32 vCPUs (AMD EPYC).", "TASK bands of the doped cell in VASP (54 atoms): 1,922 s on 32 vCPUs (AMD EPYC).", "TASK bands of the undoped cell in VASP (54 atoms): 1,028 s on 32 vCPUs (AMD EPYC).", "TASK bands of the undoped cell with carriers in a uniform background in VASP (54 atoms): 2,276 s on 32 vCPUs (AMD EPYC).", "LAK bands of the doped cell in VASP (54 atoms): 995 s on 32 vCPUs (AMD EPYC).", "LAK bands of the undoped cell in VASP (54 atoms): 1,408 s on 32 vCPUs (AMD EPYC).", "LAK bands of the undoped cell with carriers in a uniform background in VASP (54 atoms): 1,067 s on 32 vCPUs (AMD EPYC).", "HSE06 bands of the doped cell in VASP (54 atoms): 7,003 s on 32 vCPUs (AMD EPYC).", "HSE06 bands of the undoped cell in VASP (54 atoms): 5,748 s on 32 vCPUs (AMD EPYC).", "HSE06 bands of the undoped cell with carriers in a uniform background in VASP (54 atoms): 4,591 s on 32 vCPUs (Intel Xeon)."]}